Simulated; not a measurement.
{"formula": "Sc2S3", "space_group": "R-3c", "property": "effective masses", "method": {"name": "r²SCAN without spin–orbit coupling or phonons, as the bare bands' conductivity masses, averaged over each edge's carriers at 300 K", "program": "The DFT code and BoltzTraP2 26.3.1", "known_error": "In our tests against HSE06 with spin–orbit coupling, r²SCAN's mean masses were 8% off for the electrons of 12 semiconductors and 13% off for the holes of nine, which were mostly too light."}, "notes": ["A carrier's mass is the harmonic mean over directions.", "The distance to the next band is the least at one k-point, among the states within 0.1 eV of the edge.", "Coordinates of k are in the reciprocal axes of the conventional cell.", "The remaining notes are on the crystal's structure and ground state.", "The gap in r²SCAN is typically 20 to 30% too narrow, by our tests."], "caution": "The crystal's structure or ground state is in some doubt; see the notes after the results.", "values": {"electron_mass_mₑ": 1.4, "electron_masses_by_direction_mₑ": {"in the ab plane": 1.2, "along c": 2.2}, "electron_density_of_states_mass_mₑ": 4.3, "effective_density_of_conduction_states_at_300_K_per_cm3": 2.2e+20, "conduction_bottom_at": "near k = (0.3, 0.31, 0.1)", "distance_to_the_next_conduction_band_eV": 0.0, "hole_mass_mₑ": 0.72, "hole_masses_by_direction_mₑ": {"in the ab plane": 0.9, "along c": 0.51}, "hole_density_of_states_mass_mₑ": 0.75, "effective_density_of_valence_states_at_300_K_per_cm3": 1.6e+19, "valence_top_at": "Γ", "distance_to_the_next_valence_band_eV": 0.0}, "structure": {"cell": {"a": 6.452, "c": 17.621}, "sites": [["Sc", "12c", 0, 0, 0.1537], ["S", "18e", 0.3087, 0, 0.25]], "relaxed_in": "r²SCAN", "starting_structure": "a calculated one from the Alexandria database"}, "ground_state": {"method": "r²SCAN", "program": "dft", "energy_above_hull_meV_per_atom": 37, "magnetic_order": "none"}, "notes_on_the_results": {"notes": ["The remaining notes are on the crystal's structure and ground state.", "The crystal lies 37 meV per atom above another structure of this formula, one from the Materials Project in space group Fddd."]}, "run_times": {"this_property": ["r²SCAN single point with band energies, 3 runs (10 atoms, 50 k-points): from 5 s (bands at 1 k-point) to 13 s (bands at 76 k-points) on 4 vCPUs (AMD EPYC), summing to 27 s.", "r²SCAN single point with band energies, 4 runs (10 atoms, 50 k-points): from 10 s to 14 s (both of those: bands at 320 k-points) on 16 vCPUs (AMD EPYC), summing to 49 s.", "BoltzTraP2, band interpolation and Boltzmann transport (10 atoms, 5 bands, 560 irreducible k-points): 23 s on 4 vCPUs (Intel Xeon).", "Together these used 16 vCPU-minutes."]}}